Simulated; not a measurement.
{"formula": "TeSe3O", "space_group": "P1", "property": "electric field gradients and quadrupole couplings", "method": {"name": "r²SCAN+rVV10", "program": "dft", "known_error": "In our tests on 74 crystals, 83 quadrupole couplings of various elements lay typically 10% from the measured ones, and within 25% four times in five, though small ones can be far off."}, "notes": ["The gradients are for atoms at rest. Vzz is the tensor's principal value of largest size. A coupling is the size of eQVzz/h, for the isotope's tabulated quadrupole moment Q (Stone, IAEA, INDC(NDS)-0833, 2021). A site's number counts its element's sites in the structure's order.", "Spin–orbit coupling is left out, which can move the gradients at and beside Te. In our tests it moved some heavy elements' by next to nothing, and Bi's in Bi₂Se₃ by over half.", "The remaining notes are on the crystal's structure and ground state.", "The gap in r²SCAN+rVV10 is typically 20 to 30% too narrow, by our tests.", "With spin–orbit coupling a gap in r²SCAN+rVV10 is usually too narrow, so it needn't be nearer the real one than the gap without."], "caution": "Some of these results are doubtful; see the notes after them.", "values": {"sites": {"Te1": {"Vzz_1e21_V_per_m2": 35.4, "asymmetry": 0.99}, "Te2": {"Vzz_1e21_V_per_m2": 30.4, "asymmetry": 0.81}, "Se1": {"Vzz_1e21_V_per_m2": -57.7, "asymmetry": 0.38}, "Se2": {"Vzz_1e21_V_per_m2": 36.5, "asymmetry": 0.64}, "Se3": {"Vzz_1e21_V_per_m2": -57.3, "asymmetry": 0.43}, "Se4": {"Vzz_1e21_V_per_m2": -31.6, "asymmetry": 0.92}, "Se5": {"Vzz_1e21_V_per_m2": -61.7, "asymmetry": 0.32}, "Se6": {"Vzz_1e21_V_per_m2": -52.9, "asymmetry": 0.41}, "O1": {"Vzz_1e21_V_per_m2": 13.4, "asymmetry": 0.97, "Vzz_axis": "at 30° to its shortest bond (to Te)", "isotope": "17O", "quadrupole_coupling_size_MHz": 8.32, "highest_NQR_line_MHz": 2.21}, "O2": {"Vzz_1e21_V_per_m2": 11.3, "asymmetry": 0.54, "Vzz_axis": "towards a neighbouring Te", "isotope": "17O", "quadrupole_coupling_size_MHz": 7.0, "highest_NQR_line_MHz": 2.0}}}, "structure": {"cell": {"a": 4.292, "b": 6.213, "c": 9.954, "alpha": 101.27, "beta": 98.02, "gamma": 95.71}, "sites": [["Te", "1a", 0, 0, 0], ["Te", "1a", 0.3267, 0.5529, 0.8576], ["Se", "1a", 0.1193, 0.5622, 0.3597], ["Se", "1a", 0.2708, 0.9002, 0.7171], ["Se", "1a", 0.2645, 0.2219, 0.4055], ["Se", "1a", 0.4219, 0.3339, 0.0748], ["Se", "1a", 0.8498, 0.7148, 0.5411], ["Se", "1a", 0.8767, 0.9728, 0.251], ["O", "1a", 0.3326, 0.8015, 0.0154], ["O", "1a", 0.7718, 0.6078, 0.887]], "relaxed_in": "r²SCAN+rVV10", "starting_structure": "a calculated one from the Alexandria database"}, "ground_state": {"method": "r²SCAN+rVV10", "program": "dft", "energy_above_hull_meV_per_atom": 111, "magnetic_order": "none"}, "notes_on_the_results": {"notes": ["By Löwdin's projections, O1's p orbital along the axis of Vzz holds 1.41 electrons, and the two across it 1.78 each on average; O2's p orbital along the axis of Vzz holds 1.47 electrons, and the two across it 1.79 each on average. These counts move charge from anions to cations, so they compare only between sites with like neighbours, and to about 0.03 electron. In our tests such counts followed large changes of a gradient, but not always those of about 10%.", "Where the asymmetry is near 1, Vzz's sign and axis say little."]}, "run_times": {"this_property": ["r²SCAN+rVV10 single point with electric field gradients (10 atoms, 162 k-points): 22 s on 16 vCPUs (AMD EPYC).", "r²SCAN+rVV10 single point (10 atoms, 162 k-points): 21 s on 16 vCPUs (AMD EPYC).", "Together these used 11 vCPU-minutes."]}}